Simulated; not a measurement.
{"formula": "K3Bi3SnTe8", "space_group": "R-3m", "property": "relaxed structure and formation energy", "method": {"name": "r²SCAN+rVV10", "program": "dft"}, "notes": ["A learned potential took the relaxation's first steps, and DFT finished it. No distortion of lower symmetry was looked for, except any that an order of spins or orbitals brings, so the crystal may be unstable against one.", "The values with spin–orbit coupling rest on a further run, with no atom moved. All the others leave it out. In our tests on four compounds of Pb, formation energies lay 0.12 eV per atom below measured enthalpies on average without the coupling, and 0.03 below with it.", "The hull is built from a list of measured and predicted phases of these elements, in the same method. Most of those were relaxed by a learned potential and then loosely by DFT, which in a few left the potential's cell as it was.", "Without spin–orbit coupling, which lowers free atoms of Tl, Pb, Bi and Po, the cohesive energy is too high.", "A label such as Te1 counts that element's sites, in the structure's order.", "Our list of phases has no other structure of this formula, so none was compared.", "Without spin–orbit coupling, the gap in r²SCAN+rVV10 of a compound of Pb, Bi or Po can be far wider than the real one, as it is in PbTe and Bi₂Te₃."], "caution": "Some of these results are doubtful; see the notes after them.", "values": {"formation_energy_eV_per_atom": -0.587, "energy_above_hull_meV_per_atom": 39, "cohesive_energy_eV_per_atom": 2.85, "band_gap_eV": 0.27, "gap_is_direct": false, "least_direct_gap_eV": 0.56, "density_g_per_cm3": 5.5, "volume_Å3_per_atom": 37.95, "magnetic_order": "none", "formation_energy_with_spin_orbit_eV_per_atom": -0.535, "band_gap_with_spin_orbit_eV": 0.26, "least_direct_gap_with_spin_orbit_eV": 0.37, "dimensions_of_bonding": 3, "is_polar": false, "nearest_neighbours_Å": {"Sn–Te": 2.98, "Bi–Te": 3.13, "K–Te": 3.5}, "neighbours": {"K": "6 Te (2 at 3.50 and 4 at 3.51 Å) [KTe₆ octahedron, angles 74 to 106°]", "Bi": "6 Te (2 at 3.13 and 4 at 3.14 Å) [BiTe₆ octahedron, angles 85 to 95°]", "Sn": "6 Te at 2.98 Å [SnTe₆ octahedron]", "Te1": "3 Bi at 3.13 Å and 3 K at 3.50 Å", "Te2": "1 Sn at 2.98 Å, 2 Bi at 3.14 Å and 2 K at 3.51 Å"}, "lowest_mixture_of_other_formulas": [{"formula": "KBiTe2", "space_group": "R-3m", "share_of_atoms": 0.64, "formation_energy_eV_per_atom": -0.729, "structure_is_by_analogy": true}, {"formula": "K2SnTe5", "space_group": "I4/mcm", "share_of_atoms": 0.16, "formation_energy_eV_per_atom": -0.649, "structure_is_from": "the Materials Project"}, {"formula": "Bi2SnTe4", "space_group": "R-3m", "share_of_atoms": 0.14, "formation_energy_eV_per_atom": -0.279, "structure_is_from": "the Materials Project"}, {"formula": "Sn4Te5", "space_group": "P-3m1", "share_of_atoms": 0.06, "formation_energy_eV_per_atom": -0.26, "structure_is_by_analogy": true}], "energy_above_that_mixture_meV_per_atom": 39}, "structure": {"cell": {"a": 8.845, "c": 25.201}, "sites": [["K", "9d", 0.5, 0, 0.5], ["Bi", "9e", 0.5, 0, 0], ["Sn", "3a", 0, 0, 0], ["Te", "6c", 0, 0, 0.2614], ["Te", "18h", 0.1585, 0.8415, 0.0688]], "relaxed_in": "r²SCAN+rVV10", "before_relaxation": {"source": "a calculated one from the Alexandria database", "space_group": "R-3m", "cell": {"a": 8.963, "c": 25.7}, "sites": [["K", "9d", 0.5, 0, 0.5], ["Bi", "9e", 0.5, 0, 0], ["Sn", "3a", 0, 0, 0], ["Te", "6c", 0, 0, 0.2627], ["Te", "18h", 0.158, 0.842, 0.0675]]}}, "notes_on_the_results": {"notes": ["With a gap as narrow as this crystal's, r²SCAN+rVV10 can put the wrong valley lowest, as it does in Ge.", "Through its 6 Te, Bi shares edges with 4 Bi and 2 Sn. Through its 6 Te, Sn shares edges with 6 Bi. That count leaves out K.", "The formation energy is relative to bcc K, rhombohedral Bi, grey Sn and trigonal Te.", "No moments survive from a start with parallel spins.", "The band gap is indirect, from a point near k = (0.27, 0.26, 0.03) to Γ. The least direct gap lies at Γ. Here k is in the reciprocal axes of the conventional cell.", "Spin–orbit coupling changes the gap by at most a third, and on average narrows the direct gaps by under a third of the least one, so the bands are taken not to be inverted by it."], "on_the_method": {"known_error": "On compounds with a large volume per atom in our tests, it missed measured formation enthalpies by 0.06 eV per atom and volumes by 1.7% on average. Its competing phases and elements may have used any of our builds. Put on one zero, their energies agreed within 0.13 meV per atom in nine of ten, but about one magnetic run in fifty ended in another state."}}, "run_times": {"relaxation_and_ground_state": ["The learned potential PET-MAD, first guess at the structure, which DFT may not use (15 atoms): 11 s on 4 vCPUs (AMD EPYC).", "r²SCAN+rVV10 single point, 4 runs (15 atoms): from 12 s (25 k-points, light settings) to 27 s (16 k-points, spin-polarised) on 4 vCPUs (Intel Xeon), summing to 70 s.", "r²SCAN+rVV10 relaxation, 2 runs (15 atoms): 12 s (108 k-points, 2 steps) and 42 s (50 k-points, 7 steps) on 16 vCPUs (Intel Xeon).", "r²SCAN+rVV10 single point with band energies, 4 runs (15 atoms, 50 k-points): from 6 s (bands at 18 k-points) to 17 s (bands at 15 k-points) on 16 vCPUs, summing to 49 s.", "r²SCAN+rVV10+SOC single point with band energies, 2 runs (15 atoms, 25 k-points): 15 s (bands at 9 k-points) and 21 s (with a search for the band edges over many further k-points) on 16 vCPUs (Intel Xeon).", "Together these used 42 vCPU-minutes."]}}